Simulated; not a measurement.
{"material": "amorphous SiO₂/largely crystalline HfO₂ with an oxide layer of 75% Ta and 25% B", "family": "dipole layers between amorphous silica and largely crystalline hafnia", "design": {"dopant": "Ta", "codopant": "B", "share": 25}, "added_cations_1e14_per_cm2": {"B": 1.81, "Ta": 5.44}, "method": "Learned potentials made this structure. NEP89 quenched the two films, and PET-MAD relaxed them, and then, with every mass set to 25 u, melted the middle of the stack at 5000 K, held it at 3200 K for 4.5 ps, cooled it to 1400 K in 9 ps and then to 100 K, and relaxed it. r²SCAN at 500 eV (PAW, Γ point, dipole correction) then relaxed it for up to 12 steps, towards 0.12 eV/Å. Atoms tagged 0 stayed where the potentials put them, and those tagged 2 moved as one body. The undoped stacks' and crystalline oxides' values were calculated beforehand in the DFT code, with the same PAW files. A threshold shift is the vacuum step of a blank, which is the same stack with a layer of HfO₂, less this stack's.", "check_against_measurements": "This method missed its check: for six elements, differences between mean shifts were 0.32 V off, where 0.25 was allowed and predicting no change gives 0.44. That supports a large change's direction, and not its size. The other quantities are unchecked.", "limits": "There is no silicon channel, gate metal or fixed charge, and the layer was put at the interface by hand. The potentials have no explicit long-range electrostatics. PET-MAD's energies favour large dipoles more than r²SCAN's do, so it probably exaggerates differences between layers. The slab's free faces can set its gap. The melt's height is fixed by an assumed volume for each oxide, which the added thickness mostly repeats.", "note": "This is one small glass. Its step scatters from glass to glass by 0.6 to 1.2 V, depending on the layer, so only the mean of many is a prediction. A state's shares are as the DFT code divides it among the atoms, and another division would give other shares.", "zero_of_the_shifts": "The blank only adds HfO₂ to HfO₂, which should shift nothing, yet its vacuum step lies 0.26 ± 0.05 V from that of the stack with no layer, for an unknown cause. So the zero of these shifts is unsure by about that much, and those from the blank were mostly more negative than the measured ones. This layer's mean shift is negative from the blank and positive from the stack with no layer, so the calculation doesn't show which way it moves a threshold.", "threshold_shift_of_all_cells_V": {"mean": -0.189, "standard_error": 0.071, "cells": 127, "mean_from_the_stack_with_no_layer": 0.075}, "r2SCAN": {"vacuum_step_hafnia_less_silica_eV": -2.915, "slab_gap_eV": 2.739, "highest_filled_state_shares": {"O": 0.96, "Si": 0.03, "Hf": 0.0, "Ta": 0.01, "B": 0.0}, "lowest_empty_state_shares": {"O": 0.4, "Si": 0.0, "Hf": 0.6, "Ta": 0.0, "B": 0.0}, "threshold_shift_V": 1.344, "largest_force_left_eV_per_angstrom": 1.152, "dopants": {"B": {"effective_coordination_number": 2.92, "oxygen_bond_angstrom": 1.369, "share_of_its_oxygens_on_Si": 0.17, "share_of_its_oxygens_on_Hf": 0.67}, "Ta": {"effective_coordination_number": 4.77, "oxygen_bond_angstrom": 1.927, "share_of_its_oxygens_on_Si": 0.5, "share_of_its_oxygens_on_Hf": 0.25}}, "Si_O_Si_bridges": 41, "oxygens_on_one_Si": 14, "O_O_bonds": 0}, "structure_from_the_learned_potentials": {"cell_angstrom": [10.5, 10.5, 30.0], "elements": "O Si Si O O Si Si O O Si O O O O O O Si Si O O O O O Si O O O O O Si O O Si Si Si O O O O O Si O Si O O Si O Si O O O O O O Si Si Si O Si O Si O O O O O Si Si Si O O O O O O O Hf O O Hf Hf O Hf O Hf O O Hf O O O Hf O O Hf O Hf O O Hf O O O O Hf O O O Hf Hf O O O Hf O Hf O Hf O O O Hf O Hf O Hf O O O Hf O O Hf O O Hf O Hf O O O Hf O O Ta O Ta Ta O O Ta O O O Ta B O O B O O O O O O Ta O O O O", "tags": "01110110100100100000110011110000010110001101001101000110001101001101100012212112121121211212222111121122221221122221211121122112121112212211212211111111111111111111111111", "positions_angstrom": [[3.617, 1.126, 7.625], [2.138, 10.075, 15.946], [7.118, 1.487, 11.053], [8.632, 1.663, 10.524], [2.63, 7.328, 5.798], [5.471, 6.431, 12.988], [1.562, 1.163, 10.996], [6.095, 4.151, 6.035], [8.495, 8.105, 10.799], [1.507, 3.139, 6.421], [9.418, 0.23, 6.252], [0.241, 6.639, 11.209], [2.141, 4.634, 6.182], [0.182, 6.115, 6.244], [6.119, 2.539, 10.3], [10.441, 2.784, 6.089], [6.279, 2.517, 6.226], [1.749, 6.162, 6.574], [7.219, 9.412, 7.104], [8.988, 1.961, 8.175], [0.841, 1.823, 12.316], [9.523, 10.236, 12.056], [2.459, 2.173, 5.524], [8.832, 9.543, 7.205], [0.141, 7.328, 16.604], [1.841, 8.312, 10.152], [10.385, 9.118, 14.157], [8.372, 5.545, 11.069], [9.32, 8.074, 6.809], [2.61, 7.685, 8.894], [4.846, 8.746, 6.565], [6.202, 2.205, 7.824], [6.778, 5.261, 7.026], [8.159, 9.377, 11.719], [9.443, 6.507, 7.18], [0.506, 0.958, 9.811], [6.997, 1.871, 12.616], [1.699, 2.822, 8.016], [9.465, 6.393, 8.812], [7.808, 2.2, 5.774], [8.259, 5.298, 12.647], [4.188, 9.023, 10.823], [3.26, 8.761, 6.342], [6.72, 5.443, 13.168], [5.09, 1.649, 5.509], [9.194, 1.832, 6.55], [2.829, 1.793, 10.206], [2.674, 8.885, 11.4], [9.324, 9.931, 8.703], [5.518, 6.868, 11.419], [3.969, 6.852, 9.208], [2.619, 8.9, 7.819], [6.53, 4.688, 8.526], [2.031, 10.311, 11.809], [7.937, 2.581, 13.693], [3.077, 2.262, 8.652], [6.088, 8.315, 7.471], [6.265, 6.781, 6.981], [9.371, 6.713, 10.432], [8.746, 3.814, 13.065], [3.602, 1.123, 5.994], [3.891, 7.795, 18.729], [8.343, 5.433, 6.681], [1.749, 6.509, 8.182], [7.011, 10.343, 11.017], [9.129, 6.338, 13.531], [5.746, 3.326, 8.903], [9.474, 0.954, 9.337], [4.976, 7.74, 10.185], [5.972, 8.356, 9.104], [3.092, 10.142, 5.491], [4.138, 3.494, 8.752], [3.36, 0.35, 16.666], [0.287, 7.919, 22.485], [0.336, 9.67, 24.44], [6.932, 3.185, 14.829], [1.702, 9.668, 22.965], [1.139, 7.62, 18.704], [7.881, 2.8, 17.22], [6.95, 2.662, 22.984], [10.423, 7.92, 20.369], [5.539, 0.916, 22.495], [8.018, 2.839, 19.243], [4.147, 2.823, 20.11], [9.542, 4.413, 24.076], [1.389, 6.201, 20.844], [8.394, 9.666, 24.505], [0.097, 4.479, 20.387], [3.44, 6.502, 16.198], [8.062, 4.412, 22.697], [6.66, 4.426, 18.827], [6.95, 6.163, 22.983], [3.137, 9.666, 24.499], [8.396, 6.166, 24.505], [1.701, 2.668, 22.962], [4.014, 9.545, 20.832], [5.234, 7.878, 20.405], [4.069, 5.784, 13.497], [9.447, 2.767, 20.694], [6.954, 9.664, 22.979], [3.194, 0.65, 19.524], [1.587, 4.447, 18.889], [5.58, 2.662, 24.456], [5.535, 4.411, 22.497], [1.7, 6.168, 22.965], [2.816, 7.919, 22.681], [1.474, 2.681, 20.824], [8.065, 7.914, 22.692], [9.54, 7.915, 24.075], [5.239, 4.514, 20.293], [6.659, 6.163, 20.833], [5.536, 7.907, 22.496], [8.395, 2.662, 24.509], [9.543, 0.915, 24.074], [5.581, 6.16, 24.456], [5.352, 0.38, 16.753], [0.285, 4.417, 22.484], [5.115, 0.975, 20.437], [9.487, 9.649, 20.552], [1.154, 6.443, 14.422], [0.338, 2.668, 24.441], [2.349, 2.537, 19.035], [6.598, 2.6, 20.761], [4.284, 4.416, 24.077], [5.58, 9.664, 24.446], [2.665, 6.218, 19.242], [9.371, 6.209, 20.721], [2.819, 0.916, 22.679], [8.665, 0.935, 19.085], [4.284, 7.915, 24.077], [4.053, 6.177, 20.781], [6.396, 7.537, 18.711], [10.37, 0.957, 20.339], [2.815, 4.42, 22.681], [0.336, 6.166, 24.442], [7.75, 9.658, 18.887], [0.29, 0.922, 22.483], [4.285, 0.915, 24.076], [1.591, 9.752, 20.701], [5.968, 0.572, 18.734], [8.067, 0.914, 22.689], [7.961, 6.167, 19.246], [3.138, 2.667, 24.492], [3.138, 6.169, 24.497], [6.767, 8.911, 14.933], [2.701, 7.92, 12.654], [0.016, 0.538, 13.494], [2.856, 7.072, 14.339], [5.082, 2.482, 16.879], [9.191, 4.54, 18.886], [4.937, 6.919, 17.221], [5.271, 8.579, 16.411], [9.095, 1.522, 14.22], [4.253, 5.191, 18.487], [6.436, 3.687, 16.545], [2.862, 10.072, 20.288], [6.02, 0.157, 14.901], [2.715, 8.83, 15.094], [0.819, 8.139, 17.425], [6.607, 9.547, 20.706], [8.222, 7.818, 15.56], [5.533, 7.703, 14.037], [0.811, 1.446, 18.661], [7.286, 9.853, 16.955], [1.29, 0.58, 14.966], [9.946, 7.464, 14.779], [7.613, 9.055, 13.235], [8.919, 7.91, 18.854], [6.2, 5.626, 16.523], [1.2, 9.412, 17.134]]}, "structure_after_r2SCAN": {"cell_angstrom": [10.5, 10.5, 30.0], "elements": "O Si Si O O Si Si O O Si O O O O O O Si Si O O O O O Si O O O O O Si O O Si Si Si O O O O O Si O Si O O Si O Si O O O O O O Si Si Si O Si O Si O O O O O Si Si Si O O O O O O O Hf O O Hf Hf O Hf O Hf O O Hf O O O Hf O O Hf O Hf O O Hf O O O O Hf O O O Hf Hf O O O Hf O Hf O Hf O O O Hf O Hf O Hf O O O Hf O O Hf O O Hf O Hf O O O Hf O O Ta O Ta Ta O O Ta O O O Ta B O O B O O O O O O Ta O O O O", "tags": "01110110100100100000110011110000010110001101001101000110001101001101100012212112121121211212222111121122221221122221211121122112121112212211212211111111111111111111111111", "positions_angstrom": [[3.617, 1.126, 7.625], [1.985, 9.538, 15.782], [7.047, 1.403, 10.96], [8.581, 1.624, 10.507], [2.63, 7.328, 5.798], [5.458, 5.952, 12.678], [1.553, 1.119, 10.963], [6.095, 4.151, 6.035], [8.211, 8.008, 10.497], [1.507, 3.139, 6.421], [9.418, 0.23, 6.252], [-0.328, 7.02, 11.768], [2.141, 4.634, 6.182], [0.182, 6.115, 6.244], [6.102, 2.556, 10.306], [10.441, 2.784, 6.089], [6.279, 2.517, 6.226], [1.749, 6.162, 6.574], [7.219, 9.412, 7.104], [8.988, 1.961, 8.175], [0.784, 1.688, 12.284], [9.367, 10.069, 11.859], [2.459, 2.173, 5.524], [8.832, 9.543, 7.205], [0.116, 6.816, 15.927], [1.804, 8.201, 10.174], [10.54, 8.779, 13.676], [8.422, 5.339, 10.908], [9.32, 8.074, 6.809], [2.61, 7.685, 8.894], [4.846, 8.746, 6.565], [6.202, 2.205, 7.824], [6.778, 5.261, 7.026], [7.984, 9.284, 11.447], [9.443, 6.507, 7.18], [0.499, 0.955, 9.778], [6.873, 1.524, 12.574], [1.699, 2.822, 8.016], [9.465, 6.393, 8.812], [7.808, 2.2, 5.774], [8.132, 4.78, 12.381], [4.179, 8.967, 10.821], [3.26, 8.761, 6.342], [6.52, 4.76, 12.633], [5.09, 1.649, 5.509], [9.194, 1.832, 6.55], [2.832, 1.749, 10.199], [2.667, 8.806, 11.386], [9.324, 9.931, 8.703], [5.587, 6.748, 11.284], [3.969, 6.852, 9.208], [2.619, 8.9, 7.819], [6.53, 4.688, 8.526], [1.975, 10.219, 11.76], [7.96, 2.202, 13.534], [3.077, 2.262, 8.652], [6.088, 8.315, 7.471], [6.265, 6.781, 6.981], [9.219, 6.716, 10.46], [8.726, 3.302, 12.638], [3.602, 1.123, 5.994], [3.666, 7.154, 18.394], [8.343, 5.433, 6.681], [1.749, 6.509, 8.182], [6.907, 10.292, 10.711], [8.733, 5.639, 13.613], [5.746, 3.326, 8.903], [9.459, 0.948, 9.331], [4.99, 7.709, 10.157], [5.972, 8.356, 9.104], [3.092, 10.142, 5.491], [4.138, 3.494, 8.752], [3.197, -0.191, 16.562], [-0.033, 7.272, 22.208], [0.016, 9.023, 24.162], [7.117, 2.968, 14.709], [1.381, 9.022, 22.688], [0.848, 6.898, 18.229], [7.658, 2.113, 17.065], [6.63, 2.015, 22.706], [10.185, 7.259, 19.977], [5.219, 0.27, 22.218], [7.736, 2.188, 19.061], [3.855, 2.185, 19.797], [9.222, 3.766, 23.798], [1.113, 5.592, 20.52], [8.074, 9.019, 24.228], [-0.178, 3.855, 20.087], [3.501, 5.813, 15.786], [7.742, 3.765, 22.419], [6.392, 3.733, 18.605], [6.63, 5.516, 22.706], [2.817, 9.02, 24.222], [8.076, 5.519, 24.228], [1.381, 2.021, 22.685], [3.697, 8.863, 20.55], [4.948, 7.254, 20.146], [3.966, 5.421, 13.022], [9.182, 2.15, 20.469], [6.633, 9.017, 22.701], [2.858, 0.025, 19.332], [1.329, 3.792, 18.619], [5.26, 2.015, 24.178], [5.215, 3.765, 22.22], [1.38, 5.522, 22.687], [2.496, 7.272, 22.404], [1.194, 2.036, 20.549], [7.745, 7.267, 22.414], [9.22, 7.268, 23.798], [4.92, 3.884, 19.994], [6.367, 5.53, 20.527], [5.216, 7.261, 22.219], [8.075, 2.015, 24.231], [9.222, 0.268, 23.796], [5.261, 5.514, 24.178], [5.198, -0.092, 16.466], [-0.035, 3.77, 22.206], [4.806, 0.332, 20.168], [9.21, 8.956, 20.251], [1.167, 5.884, 13.862], [0.017, 2.021, 24.163], [2.052, 1.875, 18.74], [6.28, 1.949, 20.536], [3.963, 3.769, 23.8], [5.26, 9.018, 24.169], [2.404, 5.576, 18.889], [9.089, 5.597, 20.393], [2.499, 0.269, 22.402], [8.352, 0.294, 18.937], [3.964, 7.268, 23.8], [3.743, 5.556, 20.485], [6.18, 7.081, 18.519], [10.069, 0.313, 20.072], [2.494, 3.774, 22.404], [0.016, 5.519, 24.164], [7.488, 8.991, 18.646], [-0.03, 0.275, 22.206], [3.965, 0.268, 23.798], [1.284, 9.05, 20.418], [5.67, -0.058, 18.495], [7.747, 0.268, 22.411], [7.675, 5.544, 18.912], [2.818, 2.02, 24.214], [2.818, 5.522, 24.219], [6.76, 8.465, 14.633], [2.766, 7.8, 12.597], [0.011, 0.214, 13.299], [2.824, 6.594, 14.054], [4.979, 1.994, 16.498], [8.912, 3.9, 18.62], [4.822, 6.434, 16.933], [5.169, 8.054, 16.146], [9.073, 1.145, 14.12], [4.02, 4.554, 18.211], [6.359, 3.207, 16.393], [2.55, 9.406, 20.027], [5.88, -0.331, 14.657], [2.627, 8.236, 15.059], [0.608, 7.529, 16.934], [6.297, 8.942, 20.5], [8.459, 7.793, 14.998], [5.702, 6.99, 13.927], [0.491, 0.805, 18.402], [7.115, 9.343, 16.758], [1.264, 0.134, 14.805], [10.016, 7.016, 13.974], [7.324, 8.826, 12.858], [8.695, 7.252, 18.49], [6.324, 5.209, 16.586], [0.96, 8.851, 16.881]]}, "run_times": ["melt and quench of 2 cells with the learned potential PET-MAD, 64 runs (170 atoms): 2,229 to 7,857 s each on 4 vCPUs (AMD EPYC, Intel Xeon).", "r²SCAN relaxation, 128 runs (170 atoms): 117 to 1,176 s each on 16 vCPUs (AMD EPYC, Intel Xeon).", "HSE06 single point, 4 runs (170 atoms): 427 to 1,407 s each on 16 vCPUs (AMD EPYC, Intel Xeon)."]}